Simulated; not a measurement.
{"formula": "Ba2Si", "space_group": "Pnma", "property": "band gap under pressure", "method": {"name": "r²SCAN, from cells of slightly less and more volume with the shape and atoms relaxed, at 0 K", "program": "dft", "known_error": "In our tests of r²SCAN on nine mostly stiff crystals without moments, the gap's dE/d ln V was on average 1.0 eV from the measured one and its dE/dP 7 meV per GPa, though a soft crystal's error per GPa can be many times that."}, "caution": "The crystal's structure or ground state is in some doubt; see the notes after the results.", "structure": {"cell": {"a": 8.465, "b": 5.411, "c": 10.121}, "sites": [["Ba", "4c", 0.0189, 0.25, 0.1715], ["Ba", "4c", 0.1464, 0.25, 0.5835], ["Si", "4c", 0.2492, 0.25, 0.9003]], "relaxed_in": "r²SCAN", "starting_structure": "a calculated one from the Materials Project"}, "values": {"gap_slope_with_pressure_meV_per_GPa": -43.6, "gap_slope_with_log_volume_eV": 1.05, "least_direct_gap_slope_with_log_volume_eV": 1.05, "hydrostatic_bulk_modulus_GPa": 24.0}, "ground_state": {"method": "r²SCAN", "program": "dft", "energy_above_hull_meV_per_atom": 0, "band_gap_eV": 0.16, "magnetic_order": "none"}, "notes_on_the_results": {"notes": ["With 1% less and more volume (steps of 0.01 in ln V), and the shape and atoms relaxed, the pressure changes by +0.25 and −0.24 GPa, which is a bulk modulus of 24.0 GPa. Each 1% of volume changes a by 0.44%, b by 0.32% and c by 0.24%.", "The r²SCAN gap changes by −12 meV when squeezed and by +9 meV when stretched, so dE/d ln V is 1.05 eV and dE/dP is −43.6 meV per GPa.", "The gap stays direct, so the least direct gap has nearly the same slope.", "The remaining notes are on the crystal's structure and ground state.", "In r²SCAN, a gap as narrow as this crystal's is often half the real one, or less."]}, "run_times": {"this_property": ["r²SCAN relaxation in a fixed cell, 6 runs (12 atoms, 90 k-points): from 7 s to 11 s (both of those: 3 steps) on 16 vCPUs (AMD EPYC), summing to 52 s.", "r²SCAN single point with band energies, 2 runs (12 atoms, 54 k-points): 10 s (bands at 78 k-points) and 11 s (bands at 84 k-points) on 16 vCPUs (AMD EPYC).", "Together these used 19 vCPU-minutes."]}}